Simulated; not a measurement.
{"formula": "MnCoRuGa", "space_group": "F-43m", "property": "altermagnetism and spin splitting", "method": {"name": "r²SCAN", "program": "dft", "known_error": "Its classing of a given order agreed with a second analysis for all 137 antiferromagnets in our tests, so it is as sure as the calculated order and structure."}, "notes": ["The remaining notes are on the crystal's structure and ground state.", "r²SCAN puts the magnetic metals Cr, Fe and Co too low in energy beside many of their compounds, so one that has been made can seem unstable, most of all where that element is among its competing phases.", "r²SCAN can give a metal moments that are too large, or that the real one lacks, and can choose the wrong order."], "caution": "The crystal's structure or ground state is in some doubt; see the notes after the results.", "values": {"is_altermagnet": false, "largest_spin_moment_within_a_sphere_μB": 3.29}, "structure": {"cell": {"a": 5.878}, "sites": [["Mn", "4a", 0, 0, 0], ["Co", "4c", 0.25, 0.25, 0.25], ["Ru", "4d", 0.75, 0.75, 0.75], ["Ga", "4b", 0.5, 0.5, 0.5]], "relaxed_in": "r²SCAN", "starting_structure": "a calculated one from the Open Quantum Materials Database"}, "ground_state": {"method": "r²SCAN", "program": "dft", "energy_above_hull_meV_per_atom": 23, "magnetic_order": "antiferromagnetic"}, "notes_on_the_results": {"notes": ["In the calculated order, spins are opposed in 1/4 of the Co–Mn pairs at 2.55 Å. The real crystal's pattern can be another.", "It isn't an altermagnet, since a translation takes one spin's atoms to the other's, which makes the two spins' bands the same at every k-point. None of the orders that were searched is one.", "The remaining notes are on the crystal's structure and ground state.", "In its magnetic order, a distortion strains the crystal by up to 1.0% and shifts atoms by up to 0.04 Å, which is averaged out in the structure that is given."]}}